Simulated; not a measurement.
{"formula": "Cs2SeS", "space_group": "P2_1/c", "property": "effective masses", "method": {"name": "r²SCAN+rVV10 without spin–orbit coupling or phonons, as the bare bands' conductivity masses, averaged over each edge's carriers at 300 K", "program": "The DFT code and BoltzTraP2 26.3.1", "known_error": "We have no test on bands as narrow as its holes', whose masses depend strongly on the functional, and whose real carriers often hop as small polarons, while in our tests the electrons' masses of 12 semiconductors were 8% off HSE06's."}, "notes": ["A carrier's mass is the harmonic mean over directions.", "The distance to the next band is the least at one k-point, among the states within 0.1 eV of the edge.", "A density-of-states mass gives the effective density of states at 300 K, and can lie under the conductivity mass where a band isn't parabolic.", "Coordinates of k are in the reciprocal axes of the conventional cell.", "The remaining notes are on the crystal's structure and ground state.", "The gap in r²SCAN+rVV10 is typically 20 to 30% too narrow, by our tests."], "caution": "The crystal's structure or ground state is in some doubt; see the notes after the results.", "structure": {"cell": {"a": 8.595, "b": 5.982, "c": 12.328, "beta": 95.68}, "sites": [["Cs", "4e", -0.0009, 0.2188, 0.1195], ["Cs", "4e", 0.4324, 0.5326, 0.8483], ["Se", "4e", 0.3475, 0.549, 0.5541], ["S", "4e", 0.1929, 0.7117, 0.1404]], "relaxed_in": "r²SCAN+rVV10", "starting_structure": "a calculated one from the Alexandria database"}, "values": {"electron_mass_mₑ": 2.7, "electron_masses_by_direction_mₑ": {"at 3° from a": 1.3, "along b": 4.5, "at 3° from the normal to the ab plane": 9.4}, "electron_density_of_states_mass_mₑ": 4.2, "effective_density_of_conduction_states_at_300_K_per_cm3": 2.1e+20, "conduction_bottom_at": "zone-boundary point k = (0.5, 0, 0)", "distance_to_the_next_conduction_band_eV": 0.0, "hole_mass_mₑ": 4.6, "hole_masses_by_direction_mₑ": {"at 17° from a": 2.6, "at 17° from the normal to the ab plane": 5.7, "along b": 9.9}, "hole_density_of_states_mass_mₑ": 4.0, "effective_density_of_valence_states_at_300_K_per_cm3": 2e+20, "valence_top_at": "Γ", "distance_to_the_next_valence_band_eV": 0.0}, "ground_state": {"method": "r²SCAN+rVV10", "program": "dft", "energy_above_hull_meV_per_atom": 39, "magnetic_order": "none"}, "notes_on_the_results": {"notes": ["The remaining notes are on the crystal's structure and ground state.", "The crystal's relaxation moved far from the starting structure."]}, "run_times": {"this_property": ["r²SCAN+rVV10 single point with band energies, 5 runs (16 atoms, 18 k-points): from 21 s (bands at 32 k-points) to 67 s (bands at 320 k-points) on 16 vCPUs (Intel Xeon), summing to 3.9 min.", "r²SCAN+rVV10 single point with band energies (16 atoms, 18 k-points, bands at 1 k-point): 26 s on 4 vCPUs (Intel Xeon).", "BoltzTraP2, band interpolation and Boltzmann transport (16 atoms, 8 bands, 357 irreducible k-points): 6 s on 4 vCPUs (AMD EPYC).", "Together these used 64 vCPU-minutes."]}}